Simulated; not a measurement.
{"formula": "ZnInMoO4", "space_group": "Imma", "property": "lattice thermal conductivity", "of": {"temperature_K": 300}, "method": {"name": "the phonons' Boltzmann equation with three-phonon, four-phonon and isotope scattering but none by spins, and wave-like tunnelling between branches, on forces from r²SCAN+U", "program": "The DFT code, phono3py 4.13 and FourPhonon 1.3, with our own scripts for the force constants", "known_error": "In our test of r²SCAN near 300 K on 44 crystals that are bonded in three dimensions, it lay typically 13% above single crystals' measured values and 50% above polycrystals', and one in ten was off by a factor of 2. None of those was a metal or a magnet, or held hydrogen."}, "notes": ["The conductivity is a mean over directions, for the perfect lattice as it is at 0 K, whether or not that survives to this temperature.", "The force constants were fitted to the forces in 50 randomly displaced supercells, with Born charges found by perturbation theory with PBEsol+U, on the crystal as relaxed in that, with a U of 4.38 eV on Mo.", "The strongest bonds set the cubic forces' share, which says little of a loosely held atom.", "The carriers' medians are weighted by the heat that each mode carries, and that of the free path needn't be the product of the other two. These medians follow whichever modes still carry the heat, so more scattering can raise them.", "Branches are counted from the lowest at each wavevector.", "The phonons' mesh has 630 wavevectors, and a listed mode's share of the heat is that of all its equivalent wavevectors together. The modes nearest Γ also stand for the longer waves that the mesh misses, so their shares, and those of the lowest frequencies, depend on the mesh.", "Tunnelling between branches is in the conductivity, and is left out of the shares of the heat and of the medians.", "The grains' walls are taken to scatter every phonon. The values by axis within one grain include tunnelling.", "The crystal is taken as perfectly ordered, and any mixing of its elements on one kind of site, as in a solid solution, would usually lower the conductivity, and greatly if their masses differ widely.", "An element's sites are numbered in the order in which the structure lists them.", "The heat capacity and the diffusivity too are the vibrations' alone.", "Wavevectors q are in the reciprocal axes of the conventional cell.", "The remaining notes are on the crystal's structure and ground state.", "The gap in r²SCAN+U may be too narrow, but a U on Mo or W can also open a gap in a crystal that is really a metal.", "r²SCAN+U can choose the wrong magnetic order, or give one to a crystal that really has none."], "caution": "The crystal's structure or ground state is in some doubt; see the notes after the results.", "structure": {"cell": {"a": 6.348, "b": 6.091, "c": 8.958}, "sites": [["Zn", "4e", 0, 0.25, 0.6232], ["In", "4c", 0.25, 0.25, 0.25], ["Mo", "4a", 0, 0, 0], ["O", "8h", 0, 0.0087, 0.2392], ["O", "8i", 0.2399, 0.25, 0.006]], "relaxed_in": "r²SCAN+U (U = 2.7 eV on Mo)", "starting_structure": "a calculated one from the Alexandria database"}, "values": {"conductivity_W_per_m_K": 22, "conductivity_by_axis_W_per_m_K": {"a": 23, "b": 20, "c": 22}, "isotopically_pure_conductivity_W_per_m_K": 22, "conductivity_in_100_nm_grains_W_per_m_K": 8.7, "conductivity_by_axis_within_one_100_nm_grain_W_per_m_K": {"a": 9.6, "b": 7.9, "c": 8.7}, "frequency_below_which_heat_is_carried_in_100_nm_grains_cm-1": {"50%": 83, "90%": 186}, "percent_of_heat_by_the_lowest_three_branches_in_100_nm_grains": 65, "lattice_thermal_diffusivity_mm2_per_s": 8.2, "isochoric_heat_capacity_MJ_per_m3_K": 2.64, "heat_carriers": {"median_free_path_nm": 180, "median_speed_km_per_s": 2.9, "median_lifetime_ps": 52, "percent_of_heat_capacity_that_carries_half_the_heat": 0.61}, "frequency_below_which_heat_is_carried_cm-1": {"50%": 55, "90%": 137}, "percent_of_heat_by_frequency_cm-1": {"0 to 20": 4, "20 to 40": 29, "40 to 60": 24, "60 to 80": 17, "80 to 100": 9, "100 to 120": 4, "120 to 140": 3, "140 to 160": 2, "160 to 180": 3, "over 180": 5}, "percent_of_heat_by_branch": {"1": 30, "2": 37, "3": 18, "4": 2, "5": 2, "6": 1, "7 to 42": 11}, "modes_that_carry_the_most_heat": [{"branch": 1, "at": "q = (0, 0, 1/5)", "equivalent_wavevectors": 2, "frequency_cm-1": 23, "speed_km_per_s": 3.0, "lifetime_ps": 490, "percent_of_heat": 3.2}, {"branch": 2, "at": "q = (0, 1/9, 0)", "equivalent_wavevectors": 2, "frequency_cm-1": 19, "speed_km_per_s": 3.0, "lifetime_ps": 580, "percent_of_heat": 2.9}, {"branch": 2, "at": "q = (1/7, 1/9, 1/5)", "equivalent_wavevectors": 8, "frequency_cm-1": 38, "speed_km_per_s": 3.1, "lifetime_ps": 140, "percent_of_heat": 2.6}, {"branch": 2, "at": "q = (1/7, 1/9, 0)", "equivalent_wavevectors": 4, "frequency_cm-1": 30, "speed_km_per_s": 3.0, "lifetime_ps": 250, "percent_of_heat": 2.6}, {"branch": 2, "at": "q = (1/7, 0, 0)", "equivalent_wavevectors": 2, "frequency_cm-1": 24, "speed_km_per_s": 3.1, "lifetime_ps": 360, "percent_of_heat": 2.5}, {"branch": 2, "at": "q = (0, 0, 1/5)", "equivalent_wavevectors": 2, "frequency_cm-1": 23, "speed_km_per_s": 3.0, "lifetime_ps": 380, "percent_of_heat": 2.5}, {"branch": 3, "at": "q = (1/7, 0, 0)", "equivalent_wavevectors": 2, "frequency_cm-1": 48, "speed_km_per_s": 6.2, "lifetime_ps": 82, "percent_of_heat": 2.3}, {"branch": 3, "at": "q = (0, 0, 1/5)", "equivalent_wavevectors": 2, "frequency_cm-1": 47, "speed_km_per_s": 6.2, "lifetime_ps": 75, "percent_of_heat": 2.0}], "heat_capacity_weighted_anharmonic_linewidth_percent_of_frequency": 0.97, "cubic_forces_at_classical_thermal_displacements_percent_of_harmonic": 17, "four_phonon_percent_of_heat_carrying_phonons_scattering": 5, "tunnelling_percent_of_conductivity": 1}, "ground_state": {"method": "r²SCAN+U", "program": "dft", "energy_above_hull_meV_per_atom": 26, "magnetic_order": "antiferromagnetic"}, "notes_on_the_results": {"notes": ["The forces are those of the antiferromagnetic state that was calculated, at 0 K. Its spins then have less symmetry than the crystal, so the fit averages the force constants over their domains, and misses the harmonic forces by 0.9%. Heat that the spins carry is left out, and so is their scattering of phonons. That scattering would lower the lattice's part, above all where the spins are disordered. In our test at 300 K, MnF₂, MnO and MnTe, and NiO and Fe₂O₃ with a U, came out at 0.7 to 1.4 times their measured conductivities, but Cr₂O₃ at 3.4 times.", "The conductivity would be 5% higher without four-phonon scattering, and unchanged in the relaxation-time approximation.", "Our own correction for the longest sound waves, which phono3py's mesh samples poorly, gives 16% of the conductivity.", "By the fitted force constants, the lowest optical mode at Γ is 98 cm⁻¹, with 74% of its kinetic energy on In and 18% on Mo; and the lowest mode of the waves that double the cell, at q = (0, 1/2, 1/2), is 75 cm⁻¹, moving the atoms mostly along a, with 75% of its kinetic energy on In and 13% on O (11% on O1). A mode can be low because its atoms are heavy, so these shares needn't show which atom is held most loosely.", "A separate calculation of its harmonic spectrum, by frozen waves, found no imaginary mode at its own wavevectors.", "The remaining notes are on the crystal's structure and ground state.", "A U works against bonds between atoms of Mo or W, and favours moments in their place. In this crystal, atoms of Mo or W have moments, and their polyhedra share edges or faces. Not all such neighbours really bond. But if these do, their moments, their couplings and the gap may be false, and a form with shorter bonds may be more stable. An oxide may also seem much more stable than it is: of 36 with such moments, the U lowered the energy above the hull in 28, and by over 100 meV per atom in 11."]}, "run_times": {"this_property": ["Drawing of randomly displaced supercells: 2 s on 4 vCPUs (AMD EPYC).", "r²SCAN+U single point, 54 runs (spin-polarised): from 29 s (84 atoms, 6 k-points) to 3.2 min (140 atoms, 12 k-points) on 16 vCPUs (AMD EPYC), summing to 63 min.", "PBEsol+U single point (28 atoms, 30 k-points, spin-polarised): 16 s on 4 vCPUs (AMD EPYC).", "PBEsol+U single point (28 atoms, 108 k-points, spin-polarised): 20 s on 16 vCPUs (AMD EPYC).", "PBEsol+U relaxation (28 atoms, 30 k-points, spin-polarised, 5 steps): 12 s on 16 vCPUs (AMD EPYC).", "PBEsol+U single point with band energies, 2 runs (28 atoms, 108 k-points, spin-polarised): 16 s (bands at 17 k-points) and 31 s (bands at 77 k-points) on 16 vCPUs (AMD EPYC).", "PBEsol+U DFPT permittivity and Born charges with their ground state (28 atoms, 64 k-points, further k-points of its own for the field's response, spin-polarised): 1.8 min on 16 vCPUs (AMD EPYC).", "phono3py and FourPhonon, phonon Boltzmann transport with three-phonon scattering and randomly sampled four-phonon processes, after a fit of force constants to given forces (14 atoms, 630 three-phonon q-points): 3.5 min on 16 vCPUs (Intel Xeon).", "Together these used 18 vCPU-hours."]}}